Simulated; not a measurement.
{"formula": "IrF4", "space_group": "P2_12_12_1", "property": "vacancy", "of": {"defect": "Ir vacancy", "charge": 0}, "method": {"name": "r²SCAN supercell, relaxed in a fixed cell", "program": "dft", "known_error": "In 25 pure metals the vacancy's energy was 0.3 eV from the measured one on average and up to 1.1 eV off, and five vacancies other than O's in compounds with a gap were 0.2 to 1.1 eV too low; no alloy or metallic compound was checked, and of magnetic compounds only two oxides, whose O vacancies were 0.3 and 0.9 eV too high."}, "notes": ["Only the neutral defect was calculated, though in a crystal with a gap a charged one may cost less.", "The values leave out spin–orbit coupling.", "The remaining notes are on the crystal's structure and ground state.", "With spin–orbit coupling a gap in r²SCAN is usually too narrow, so it needn't be nearer the real one than the gap without.", "The magnetic orders were compared without spin–orbit coupling, which is strong on Ir, and can change which is lowest.", "r²SCAN can choose the wrong magnetic order, or give one to a crystal that really has none."], "caution": "Some of these results are doubtful; see the notes after them.", "structure": {"cell": {"a": 4.98, "b": 5.502, "c": 9.152}, "sites": [["Ir", "4a", 0.1624, 0.1284, 0.1216], ["F", "4a", 0.0319, 0.8622, 0.7376], ["F", "4a", 0.0278, 0.8362, 0.2305], ["F", "4a", 0.1804, 0.0844, 0.49], ["F", "4a", 0.1784, 0.6104, 0.4982]], "relaxed_in": "r²SCAN", "starting_structure": "a calculated one from the Open Quantum Materials Database"}, "values": {"formation_energy_with_its_atom_put_in_its_element_eV": null, "element_as": null, "change_of_net_moment_muB": null}, "ground_state": {"method": "r²SCAN", "program": "dft", "energy_above_hull_meV_per_atom": 19, "magnetic_order": "ferromagnetic"}, "notes_on_the_results": {"notes": ["Another defect let the crystal relax to a form that is 10 meV per atom lower, so the crystal is unstable at 0 K, and these numbers are for the undistorted form.", "Its energy isn't settled. Of the 32 atoms over 5.2 Å away, it moves 1 by more than the 0.5 Å that is allowed. The largest such move is F's 1.20 Å, so the supercell may be too small for it, or the crystal unstable. With the atom put back, the supercell doesn't return to the crystal's state, but stays 2.31 eV above it. In a supercell of 80 atoms that repeats every 10.7 Å, the calculation gave 2.71 eV for the vacancy, against fcc Ir (space group Fm-3m). Relaxed again without the vacancy, the supercell stays 2.31 eV above the undistorted crystal, so the vacancy is set against the undistorted one, with only 0.05 eV taken off for that. The cell's net moment changed by +3.00 μB. A lone vacancy's energy in this crystal may be very different, so nothing here counts as a value. A learned potential (PET-OMat) gave DFT its first guess. Ten further starting structures for DFT had a new bond or two between the vacancy's anions, or one anion moved into the empty site. Those gave no clearly lower form.", "The remaining notes are on the crystal's structure and ground state.", "Another structure of this formula, one from the Materials Project in space group Fdd2, lies 19 meV per atom below the crystal.", "Without a U, the gap in r²SCAN of a compound with moments on an open d shell can be several times too narrow."]}, "run_times": {"this_property": ["The learned potential PET-OMat, relaxations of a supercell with a vacancy (79 atoms, 1 defect position): 2.8 min on 16 vCPUs (AMD EPYC).", "r²SCAN relaxation in a fixed cell, 14 runs (16 k-points, spin-polarised): from 3.2 min (79 atoms, 9 steps) to 13 min (79 atoms, 24 steps) on 16 vCPUs, summing to 1.8 h.", "r²SCAN single point, 27 runs (spin-polarised): from 14 s (20 atoms, 180 k-points) to 5.2 min (79 atoms, 16 k-points) on 16 vCPUs, summing to 63 min.", "r²SCAN single point (20 atoms, 64 k-points, spin-polarised): 31 s on 4 vCPUs (Intel Xeon).", "Together these used 47 vCPU-hours.", "Its runs, timed or not, include those on the perfect crystal, but not any shared ones behind its element's energy."]}}